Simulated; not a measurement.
{"formula": "SrCa2F7", "space_group": "Cm", "property": "band gap", "method": {"name": "HSE06, without phonons or spin–orbit coupling", "program": "dft", "known_error": "We have no test on such magnets, and in our tests on 44 magnetic insulators of 3d metals HSE06 missed the measured gap by 0.7 eV on average."}, "notes": ["The least direct gap is taken within one spin.", "HSE06's band edges were sought on its k-mesh, at points where the ground state's bands lie at or near their edges, and where its own levels pointed to a narrower gap. So a place that symmetry doesn't fix is usually taken from those bands, and is only rough.", "Coordinates of k are in the reciprocal axes of the conventional cell.", "The remaining notes are on the crystal's structure and ground state.", "r²SCAN can choose the wrong magnetic order, or give one to a crystal that really has none."], "caution": "The crystal's structure or ground state is in some doubt; see the notes after the results.", "values": {"band_gap_eV": 2.85, "gap_type": "indirect, but nearly direct", "valence_top_at": "zone-boundary point k = (1, 0, 0)", "conduction_bottom_at": "near k = (0.64, 0, 0.07)", "least_direct_gap_eV": 2.87, "least_direct_gap_at": "zone-boundary point k = (1, 0, 0)", "sizes_of_the_largest_moments_within_atomic_spheres_μB": {"F": 0.68}}, "structure": {"cell": {"a": 6.791, "b": 3.982, "c": 9.895, "beta": 93.66}, "sites": [["Sr", "2a", 0, 0, 0], ["Ca", "2a", 0.2844, 0, 0.3531], ["Ca", "2a", 0.639, 0, 0.6674], ["F", "2a", 0.2982, 0, 0.588], ["F", "2a", 0.3477, 0, 0.0906], ["F", "2a", 0.6182, 0, 0.4358], ["F", "2a", 0.6483, 0, 0.1765], ["F", "2a", 0.6585, 0, 0.9021], ["F", "2a", 0.9367, 0, 0.2814], ["F", "2a", 0.9794, 0, 0.7436]], "relaxed_in": "r²SCAN", "starting_structure": "a calculated one from the Alexandria database"}, "ground_state": {"method": "r²SCAN", "program": "dft", "energy_above_hull_meV_per_atom": 63, "band_gap_eV": 1.29, "magnetic_order": "ferromagnetic", "kind_of_order_is_decided_in_this_method": false}, "notes_on_the_results": {"notes": ["Both edges belong to the minority spin.", "The remaining notes are on the crystal's structure and ground state.", "The magnetic order is undecided, since the lowest states are too close to rank with confidence."]}, "run_times": {"this_property": ["HSE06 single point with band energies (10 atoms, 54 k-points, bands at 5 k-points, spin-polarised): 28 s on 16 vCPUs (AMD EPYC)."]}}